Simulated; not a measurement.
{"property": "how strain changes a hop's barrier", "host": "θ-Al2O3", "formula": "Al2O3", "defect": "an interstitial Ga", "symbol": "Ga_i", "method": "Plane-wave PAW DFT, in a supercell of 190 sites with one k-point away from Γ, Gaussian smearing of 0.01 eV and no symmetry, at 0 K and without vibrations, dispersion or spin–orbit coupling. The starts are the lowest form and the highest saddle of the lowest path for long-range travel that a search with elastic bands had found in r²SCAN, without strain and with an older build. r²SCAN relaxed the atoms to 0.005 eV/Å without strain, and to 0.01 at each strain of the series. The saddle, to twice those forces, came from a minimum-mode search that tested its curvature and order once but not its ends, and was mostly followed by relaxations across that mode and our own Newton steps along it. HSE06 and PBEsol each moved the atoms again, without strain. Each method has its own lattice and elastic constants, and its cutoff's middle is 570 eV in r²SCAN, 510 eV in HSE06 and 510 eV in PBEsol. Each relaxed cell was searched for lower electronic states. A strained one starts from the unstrained structure and magnetic order, so another form may come lower under strain. Dipoles come from the stress less the perfect supercell's, averaged over the defect's own symmetry. Charged formation energies have Kumagai and Oba's correction, with r²SCAN's static permittivity and its slope in the strain. Their dipoles take the band edge's own slope, in place of the program's estimated offset. A barrier is a plain difference of energies.", "known_error": "This kind missed its check against measurements. The main methods missed five measured migration volumes, all small, by 93% of their mean size on average. Only one was in a host with a gap, germanium, where r²SCAN has the right sign but over twice the size. No saddle's anisotropy was checked. A migration volume can depend on the supercell's size, mostly in oxides and Ge. In r²SCAN a larger supercell changed 13 of 77 migration volumes by over 10% and 0.5 Å³, with a median of 19% among those. Ten of them were among the 32 in oxides, and two among the five in Ge.", "definitions": "Strain and stress are positive in tension. The conventional cell's a lies along x and its b in the plane of x and y, and tensors are listed as xx, yy, zz, yz, xz and xy. The elastic dipole is minus the formation energy's slope in the strain, with the atoms' chemical potentials fixed. The relaxation volume is that energy's slope in the pressure, where 1 Å³ is 6.24 meV/GPa. It's the crystal's change of volume at a fixed number of sites. An atom's listed neighbours are only its nearest, and may leave out bonds that are over about a tenth longer. A charged defect's values depend on where its electrons go, and have the Fermi level tied to the valence band's top unless they name the conduction band. Where a strain splits either edge, dipoles and slopes take its mean. The barrier is the saddle's energy over the lowest form's, which needn't lie beside it, and leaves out the defect's formation. The migration dipole is the saddle's less the mean over the lowest form's orientations, and a positive migration volume means that pressure raises the barrier. Under biaxial strain the crystal is a film on the named plane with a free face, and under uniaxial stress a bar along the named direction with free sides, both by linear elasticity.", "notes": ["Another form lay within 0.15 eV of the lowest, and could fall below it under strain.", "This charge needn't be the stable one at a given Fermi level.", "Without strain, one such path runs only along one line, or any equivalent one, and the search found none as low that spreads further."], "host_crystal": {"space_group": "C2/m", "a_b_c_Å": {"r²SCAN": [11.809, 2.91, 5.621], "HSE06": [11.802, 2.908, 5.615], "PBEsol": [11.814, 2.919, 5.635]}, "β_in_r²SCAN_degrees": 104.1, "volume_per_atom_Å3": {"r²SCAN": 9.37, "HSE06": 9.35, "PBEsol": 9.42}, "bulk_modulus_GPa": {"r²SCAN": 203, "HSE06": 203, "PBEsol": 190}, "elastic_constants_in_r²SCAN_GPa": {"C11": 298, "C12": 123, "C13": 147, "C15": -30, "C22": 428, "C23": 71, "C25": 16, "C33": 444, "C35": 17, "C44": 83, "C46": 23, "C55": 113, "C66": 133}, "band_gap_eV": {"r²SCAN": 5.57, "HSE06": 6.6, "PBEsol": 4.55}, "gap_under_pressure_meV_per_GPa": {"r²SCAN": 44.9, "HSE06": 45.4, "PBEsol": 44.9}}, "lowest_form": {"charge": 1, "net_spin_μB": 0, "structure_in_r²SCAN": {"point_group_within_0.1_Å": "1", "in_words": "One Ga lies between the sites, with 2 O at 1.89 Å, 1 O at 2.15 Å and 3 Al at 2.36 to 2.54 Å. One Al lies between the sites, with 4 O at 1.75 to 1.93 Å and 1 Ga at 2.36 Å. A site of Al, which in the perfect crystal has 4 neighbours at a mean 1.76 Å, is empty, with 2 O at 1.77 to 1.89 Å and 2 O at 2.08 to 2.14 Å from its middle. The host's other largest moves are Al by 0.36 Å, O by 0.36 Å, O by 0.35 Å and O by 0.31 Å.", "nearest_atoms_Å": ["Al 1.08 0.18 -0.25", "Ga -1.17 -0.47 0.00", "O 1.34 -1.33 0.60", "O 1.09 1.74 0.55", "O -0.07 0.38 -1.63", "O -2.93 -1.11 -0.26", "O -1.49 0.32 1.69", "O 3.01 0.31 -0.32", "Al 0.11 -2.54 0.25", "Al -3.30 0.39 1.10"]}, "Bader_charges_and_volumes_in_r²SCAN": "Ga +0.65 e and 12.6 Å³; Al +2.55 e and 3.3 Å³; the perfect host's Al +2.59 e and 3.3 Å³; the perfect host's O -1.73 e and 13.4 Å³", "elastic_dipole_eV": {"r²SCAN": [36.9, 15.0, 28.9, -0.6, -6.8, -2.0], "HSE06": [37.2, 14.7, 28.8, -0.7, -6.6, -2.0], "PBEsol": [34.3, 14.1, 27.2, -0.7, -5.7, -1.7]}, "relaxation_volume_Å3": {"r²SCAN": 21.9, "HSE06": 22.0, "PBEsol": 22.0}, "relaxation_volume_with_the_Fermi_level_at_the_conduction_band_Å3": {"r²SCAN": 29.1, "HSE06": 29.3, "PBEsol": 29.2}}, "saddle": {"charge": 1, "net_spin_μB": 0, "structure_in_r²SCAN": {"point_group_within_0.1_Å": "1", "in_words": "One Ga lies between the sites, with 1 O at 1.79 Å and 2 Al at 2.29 to 2.37 Å. The host's other largest moves are Al by 0.53 Å and O by 0.42 Å.", "nearest_atoms_Å": ["Ga 0.00 0.00 0.00", "O 1.77 -0.29 0.06", "Al -1.97 1.09 -0.41", "Al -1.51 -1.75 -0.54"]}, "Bader_charges_and_volumes_in_r²SCAN": "Ga +0.59 e and 12.2 Å³", "elastic_dipole_eV": {"r²SCAN": [32.7, 20.0, 21.9, -0.2, -1.2, 0.5], "HSE06": [32.6, 20.3, 21.4, -0.2, -0.6, 0.6], "PBEsol": [29.6, 20.3, 20.5, -0.2, -0.5, 0.5]}, "relaxation_volume_Å3": {"r²SCAN": 20.4, "HSE06": 20.4, "PBEsol": 20.7}, "relaxation_volume_with_the_Fermi_level_at_the_conduction_band_Å3": {"r²SCAN": 27.6, "HSE06": 27.7, "PBEsol": 27.9}}, "hop": {"largest_moves_between_its_ends": "Al by (-0.9, -0.1, 0.6) Å and Ga by (-0.2, 0.7, -0.8) Å", "barrier_eV": {"r²SCAN": 0.58, "HSE06": 0.64, "PBEsol": 0.49}, "migration_dipole_eV": {"r²SCAN": [-4.2, 5.0, -7.0, -0.2, 5.6, 0.5], "HSE06": [-4.6, 5.5, -7.4, -0.2, 6.0, 0.6], "PBEsol": [-4.6, 6.2, -6.8, -0.2, 5.2, 0.5]}, "migration_volume_Å3": {"r²SCAN": -1.5, "HSE06": -1.6, "PBEsol": -1.3}, "slopes_of_the_barrier": {"meV_per_%_of_biaxial_strain": {"(0 0 1)": {"r²SCAN": -55, "HSE06": -59, "PBEsol": -66}}, "meV_per_%_of_strain_under_uniaxial_stress": {"[1 0 0]": {"r²SCAN": 13, "HSE06": 16, "PBEsol": 19}}}, "classical_rates_with_an_assumed_prefactor_of_1e13_per_s": {"at_400_°C": {"log10_of_hops_per_s": {"r²SCAN": 8.7, "HSE06": 8.2, "PBEsol": 9.3}, "factor_at_1_GPa_of_pressure": {"r²SCAN": 1.2, "HSE06": 1.2, "PBEsol": 1.2}, "range_of_the_methods_in_decades": 1.1}}}, "agreement_of_the_methods": "Each of the defect's volumes and slopes has 3 methods. Of the 7 that aren't close to zero, they agree on every sign, and their range is a median 1% of the largest size.", "series_in_r²SCAN": {"hydrostatic_pressure": {"volume_change_%": [-1.5, 0.0, 1.5], "pressure_GPa": [3.14, 0.0, -2.97], "lowest_form": {"mean_distance_from_Ga_to_its_2_nearest_O_Å": [1.888, 1.892, 1.897]}, "saddle": {"mean_distance_from_Ga_to_its_1_nearest_O_Å": [1.795, 1.794, 1.793]}, "barrier_eV": [0.551, 0.577, 0.608]}, "biaxial_strain_on_(0 0 1)": {"strain_%": [-2.0, -1.0, 0.0, 1.0, 2.0], "stress_GPa": [-8.51, -4.3, 0.0, 4.27, 8.45], "volume_change_per_unit_strain": 1.5, "lowest_form": {"mean_distance_from_Ga_to_its_2_nearest_O_Å": [1.894, 1.89, 1.892, 1.897, 1.903]}, "saddle": {"mean_distance_from_Ga_to_its_1_nearest_O_Å": [1.778, 1.786, 1.794, 1.802, 1.81]}, "barrier_eV": [0.773, 0.649, 0.577, 0.535, 0.512]}, "uniaxial_stress_along_[1 0 0]": {"strain_%": [-1.0, 0.0, 1.0], "stress_GPa": [-2.09, 0.0, 2.14], "volume_change_per_unit_strain": 0.45, "lowest_form": {"mean_distance_from_Ga_to_its_2_nearest_O_Å": [1.891, 1.892, 1.894]}, "saddle": {"mean_distance_from_Ga_to_its_1_nearest_O_Å": [1.796, 1.794, 1.793]}, "barrier_eV": [0.562, 0.577, 0.588]}}, "run_times": ["r²SCAN relaxation and search for lower states of the perfect supercell, in the DFT code (190 atoms): 121 s on 8 vCPUs (AMD EPYC).", "r²SCAN relaxation and search for lower states, in the DFT code (191 atoms): 167 s on 8 vCPUs (AMD EPYC).", "r²SCAN relaxations and searches for lower states under strain of the perfect supercell, in the DFT code, 3 runs (190 atoms): 175 to 450 s each on 8 vCPUs (AMD EPYC).", "r²SCAN relaxations and searches for lower states under strain, in the DFT code (191 atoms): 1,062 s on 8 vCPUs (AMD EPYC).", "r²SCAN saddle search and search for lower states, in the DFT code (191 atoms): 604 s on 8 vCPUs (AMD EPYC).", "r²SCAN saddle searches and searches for lower states under strain, in the DFT code (191 atoms): 1,173 s on 8 vCPUs (AMD EPYC).", "HSE06 relaxation and search for lower states of the perfect supercell, in the DFT code (190 atoms): 25 s on one H200.", "HSE06 relaxation and search for lower states, in the DFT code (191 atoms): 28 s on one H100.", "HSE06 saddle search and search for lower states, in the DFT code (191 atoms): 33 s on one H100.", "PBEsol relaxation and search for lower states of the perfect supercell, in the DFT code (190 atoms): 55 s on 8 vCPUs (AMD EPYC).", "PBEsol relaxation and search for lower states, in the DFT code (191 atoms): 134 s on 8 vCPUs (AMD EPYC).", "PBEsol saddle search and search for lower states, in the DFT code (191 atoms): 300 s on 8 vCPUs (Intel Xeon)."]}